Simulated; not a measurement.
{"material": "an amorphous solid of 66.7% SiO₂, 33.3% PbO by moles", "nominal_atomic_percent": {"O": 62.5, "Pb": 12.49, "Si": 25.01}, "how_its_cells_were_made": "The learned potential PET-MAD-S 1.6 cooled 6 melts of about 100 atoms (starting temperature 3900 to 4400 K) at 85 to 97 K/ps, with its pressure corrected to DFT's, to 45% of their starting temperature, and then to 300 K in a few ps. VASP, in r²SCAN+rVV10 without spin, then relaxed each glass's atoms and volume at 0 K. Springs kept the hot anions from pairing. So fast a quench leaves more disorder than a real glass has, and the composition may really crystallise or unmix.", "cell": "Number 1 of 6. One cell's values scatter about the glass's.", "atoms_in_the_cell": {"O": 62, "Pb": 12, "Si": 25}, "structure": {"method": "A learned potential's quench, last relaxed in r²SCAN+rVV10 by our DFT code.", "cubic_cell_side_angstrom": 11.586, "positions_angstrom": {"O": [[3.38, 8.05, 3.27], [9.32, 8.73, 7.46], [3.86, 1.96, 8.53], [6.43, 4.51, 7.85], [0.13, 5.11, 7.42], [6.94, 8.82, 6.13], [7.11, 2.42, 6.34], [2.38, 0.88, 1.55], [9.28, 2.59, 2.94], [0.95, 0.31, 4.33], [5.84, 8.11, 3.94], [5.12, 11.3, 8.78], [4.66, 3.23, 6.32], [0.4, 10.74, 10.5], [5.02, 1.4, 1.36], [7.25, 11.48, 10.37], [0.65, 7.22, 10.3], [9.7, 6.58, 10.34], [2.22, 6.5, 6.62], [6.89, 10.41, 1.13], [2.51, 1.73, 6.25], [4.2, 10.52, 1.16], [9.41, 4.04, 8.42], [0.56, 9.47, 8.26], [2.98, 6.92, 9.02], [2.96, 6.81, 0.03], [5.35, 3.44, 2.92], [7.1, 9.57, 8.58], [1.31, 9.32, 4.85], [7.38, 6.98, 7.93], [6.0, 4.7, 0.62], [8.07, 6.87, 4.71], [1.82, 4.99, 2.6], [5.88, 6.06, 9.81], [0.36, 6.58, 4.13], [5.38, 8.2, 1.4], [6.96, 1.37, 3.27], [10.34, 2.28, 5.48], [9.08, 4.48, 4.8], [1.54, 4.42, 5.25], [3.45, 8.77, 7.0], [11.3, 3.94, 3.52], [10.55, 10.19, 4.8], [3.74, 0.71, 10.83], [2.42, 11.34, 8.76], [2.43, 9.14, 10.25], [9.4, 10.55, 0.08], [4.54, 1.12, 3.98], [11.55, 2.54, 8.2], [5.53, 9.49, 10.69], [11.34, 5.72, 0.73], [8.21, 1.14, 0.95], [6.51, 4.81, 5.28], [11.5, 4.62, 9.98], [7.39, 5.12, 2.84], [0.33, 10.01, 2.44], [4.82, 6.5, 7.29], [8.2, 9.37, 3.92], [8.31, 11.48, 5.58], [2.57, 4.05, 7.64], [4.89, 5.96, 2.68], [9.22, 11.58, 3.07]], "Pb": [[4.22, 4.99, 10.9], [3.5, 9.65, 4.98], [1.33, 7.58, 2.18], [2.39, 1.95, 3.73], [8.1, 4.95, 10.3], [11.49, 8.08, 6.32], [11.42, 0.02, 0.89], [0.63, 3.79, 1.16], [6.15, 0.41, 5.81], [9.13, 1.9, 7.42], [10.17, 9.1, 9.73], [0.56, 0.77, 6.75]], "Si": [[1.61, 5.0, 6.75], [3.77, 0.52, 9.24], [7.99, 11.25, 0.24], [0.42, 10.4, 4.0], [11.16, 6.04, 10.75], [10.0, 3.26, 4.26], [3.37, 2.72, 7.17], [2.28, 7.53, 10.36], [4.82, 7.56, 2.78], [6.24, 10.45, 9.6], [5.91, 4.8, 2.21], [0.87, 5.09, 3.91], [7.27, 8.27, 4.65], [7.75, 8.52, 7.51], [5.5, 9.65, 0.72], [1.45, 10.16, 9.42], [6.19, 3.74, 6.44], [7.77, 5.32, 4.4], [9.04, 10.67, 4.41], [5.44, 1.83, 2.86], [3.76, 0.48, 0.86], [8.41, 1.29, 2.55], [6.06, 6.07, 8.21], [3.39, 7.27, 7.48], [11.04, 4.03, 8.49]]}}, "density": {"method": "The volume that VASP's r²SCAN+rVV10 gave after the learned potential's quench.", "known_error": "It was 4% from the measured density (root mean square) in 45 oxide glasses and dense films.", "g_per_cm3": 4.46}, "thermal_conductivity": {"method": "Calculated by the harmonic theory of Allen and Feldman, in r²SCAN+rVV10 without spin, by our plane-wave PAW DFT code. That relaxed the cell's atoms again at its volume, to 0.003 eV/Å, and found its force constants by perturbation theory, at 500 eV and Γ. They were interpolated to 4×4×4 wavevectors, with the long-ranged forces of the Born charges. A mode's diffusivity sums its couplings to the others by the heat flux, and we gave that sum's delta function a Gaussian's standard deviation of 1.3 meV, which is four spacings of the lower half of the modes. The modes have Bose–Einstein statistics, and the structure is frozen at every temperature. Anharmonicity, the long free paths of sound waves, any electrons' heat and a film's interfaces are left out.", "known_error": "It usually reads low, and it failed its check on films. For about 55 bulk oxide glasses at room temperature, it gave a median 0.8 of the measured value, and 0.65 to 1.1 for eight in ten. About a quarter of those were measured as diffusivities, which we multiplied by our own heat capacities. For 19 oxide and nitride films the median was 0.8 too, but that range was 0.5 to 1.6, and it predicted the changes between one laboratory's films no better than assuming none. In–Zn and In–Ga–Zn oxides read 0.45 to 0.75, and no oxide of Hf or Zr could be checked. Other temperatures are nearly unchecked, and the cold values can be much lower still, as Si₃N₄'s was at 100 K.", "at_300_k_w_per_m_k": 0.537, "along_x_y_and_z_at_300_k_w_per_m_k": [0.494, 0.6, 0.518], "by_temperature_w_per_m_k": {"100 K": 0.288, "150 K": 0.381, "200 K": 0.449, "250 K": 0.499, "300 K": 0.537, "400 K": 0.591, "500 K": 0.625, "600 K": 0.647}}, "dielectric_response": {"method": "Perturbation theory in r²SCAN+rVV10 by our DFT code, on a shifted 2×2×2 mesh, with the ions' part from the harmonic modes at Γ. One soft mode can dominate that part in a cell.", "known_error": "These weren't themselves checked against measurements. In 356 oxide cells both constants were a median 2% above those of a method in VASP, whose static constant erred by about 25% against measured oxides. That one was 1.6 to 1.8 times too high for five of nine films with much La or Zr, and only 0.4 to 0.6 of the four highest measured constants, those of Nb₂O₅, SrTa₂O₆, LaLuO₃ and a bismuth borate.", "electronic_dielectric_constant": 2.95, "static_dielectric_constant": 11.1, "mean_born_charges_e": {"O": -1.87, "Pb": 2.78, "Si": 3.29}}, "run_times": ["r²SCAN+rVV10 relaxation, perturbation theory with a field and Allen–Feldman sums in our DFT code (99 atoms): 501 s on 16 vCPUs (AMD EPYC)."]}